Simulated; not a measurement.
{"formula": "C24H22N8O8Zn", "space_group": "P-1", "property": "effective masses", "method": {"name": "r²SCAN+rVV10 without spin–orbit coupling or phonons, as the bare bands' conductivity masses, averaged over each edge's carriers at 300 K", "program": "The DFT code and BoltzTraP2 26.3.1"}, "notes": ["A carrier's mass is the harmonic mean over directions.", "The distance to the next band is the least at one k-point, among the states within 0.1 eV of the edge.", "Values are capped at 50 mₑ. A heavier mass is only rough, and the interpolation's noise can make it far too light.", "Coordinates of k are in the reciprocal axes of the conventional cell.", "The remaining notes are on the crystal's structure and ground state.", "In a crystal of molecules, the gap in r²SCAN+rVV10 was typically 35 to 45% narrower than by G₀W₀ in our tests."], "structure": {"cell": {"a": 7.269, "b": 8.647, "c": 9.72, "alpha": 96.5, "beta": 103.41, "gamma": 93.52}, "sites": [["Zn", "1a", 0, 0, 0], ["C", "2i", 0.0657, 0.8746, 0.2828], ["C", "2i", 0.1003, 0.6956, 0.0992], ["C", "2i", 0.1172, 0.7718, 0.3812], ["C", "2i", 0.1539, 0.5858, 0.1898], ["C", "2i", 0.1635, 0.6233, 0.3351], ["C", "2i", 0.2222, 0.511, 0.4332], ["C", "2i", 0.3066, 0.4162, 0.6373], ["C", "2i", 0.3141, 0.304, 0.5214], ["C", "2i", 0.3535, 0.3854, 0.7781], ["C", "2i", 0.3693, 0.1558, 0.5457], ["C", "2i", 0.408, 0.2376, 0.8001], ["C", "2i", 0.4159, 0.1249, 0.6858], ["O", "2i", 0.131, 0.7987, 0.7398], ["O", "2i", 0.1952, 0.1738, 0.1385], ["O", "2i", 0.263, 0.9398, 0.9428], ["O", "2i", 0.4227, 0.7749, 0.8443], ["N", "2i", 0.0578, 0.8383, 0.1439], ["N", "2i", 0.2466, 0.5453, 0.577], ["N", "2i", 0.2612, 0.3665, 0.3958], ["N", "2i", 0.2728, 0.8381, 0.8421], ["H", "2i", 0.0294, 0.9908, 0.3146], ["H", "2i", 0.0911, 0.6698, -0.014], ["H", "2i", 0.1207, 0.8089, 0.4921], ["H", "2i", 0.1917, 0.4734, 0.1492], ["H", "2i", 0.2062, 0.2392, 0.2314], ["H", "2i", 0.2197, 0.6462, 0.6319], ["H", "2i", 0.3239, 0.1699, 0.1264], ["H", "2i", 0.3492, 0.4731, 0.866], ["H", "2i", 0.3755, 0.0693, 0.4576], ["H", "2i", 0.4471, 0.2075, 0.9076], ["H", "2i", 0.4625, 0.0118, 0.7091]], "relaxed_in": "r²SCAN+rVV10", "starting_structure": "a measured one from the Crystallography Open Database"}, "values": {"electron_mass_mₑ": 6.4, "electron_masses_by_direction_mₑ": {"at 7° from a": 3.3, "at 11° from c": 8.9, "at 10° from the normal to the ac plane": 18}, "electron_density_of_states_mass_mₑ": 6.4, "effective_density_of_conduction_states_at_300_K_per_cm3": 4e+20, "conduction_bottom_at": "zone-boundary point k = (0.5, 0, −0.5)", "distance_to_the_next_conduction_band_eV": 0.15, "hole_mass_mₑ": 8.8, "hole_masses_by_direction_mₑ": {"along a": 3.0, "at 19° from b": "over 50", "at 19° from the normal to the ab plane": "over 50"}, "hole_density_of_states_mass_mₑ": 10, "effective_density_of_valence_states_at_300_K_per_cm3": 8.2e+20, "valence_top_at": "zone-boundary point k = (0.5, 0, 0)", "distance_to_the_next_valence_band_eV": 0.2}, "ground_state": {"method": "r²SCAN+rVV10", "program": "dft", "energy_above_hull_meV_per_atom": 301, "magnetic_order": "none"}, "notes_on_the_results": {"notes": ["The valence band comes within 0.02 eV of its top at the zone-boundary point k = (0.5, 0, −0.5) too.", "Holes, whose edge lies at the zone-boundary point k = (0.5, 0, 0): 3.02 mₑ along a, 140 at 19° from b and 590 at 19° from the normal to the ab plane, with a harmonic mean of 8.83. Their band comes within 0.02 eV of that edge at the zone-boundary point k = (0.5, 0, −0.5), where the gap counts as direct. Their density-of-states mass, with all bands and valleys, is 10.2 mₑ. At the edge's own wavevector, the next band lies 0.31 eV lower. Among the states within 0.1 eV of the edge, that vertical distance falls to about 0.20 eV.", "The remaining notes are on the crystal's structure and ground state.", "Its volume ends 5% smaller than in the measured structure from which it began. The calculation leaves out thermal and zero-point expansion."], "on_the_method": {"known_error": "We have no test on crystals of molecules or on bands as narrow as its electrons' and holes', whose masses depend strongly on the functional, and whose real carriers often hop as small polarons."}}, "run_times": {"this_property": ["r²SCAN+rVV10 single point with band energies, 4 runs (63 atoms, 18 k-points): from 13 s (bands at 50 k-points) to 1.9 min (bands at 320 k-points) on 16 vCPUs, summing to 4.2 min.", "BoltzTraP2, band interpolation and Boltzmann transport (63 atoms, 6 bands, 311 irreducible k-points): 4 s on 4 vCPUs (AMD EPYC).", "Together these used 68 vCPU-minutes."]}}